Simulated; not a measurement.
{"formula": "SrMg3TiN4", "space_group": "I4_1/a", "property": "point defect", "of": {"defect": "Mg vacancy", "site": ["Mg", "16f", 0.023, 0.4083, 0.5596]}, "method": {"name": "r²SCAN supercell at one k-point, searched from several starting structures in PBEsol, corrected for its size, and set against HSE06's band edges", "program": "VASP 6.6.1, with our DFT code for the band edges and the permittivity, and pydefect 0.10.1 for the correction"}, "notes": ["At a charge of 0 or above, the vacancy's holes can bond the anions around it in many ways. So further starting structures brought those anions together, or moved one towards the empty site. The most promising new structures, if any, were also relaxed in r²SCAN, and count where it finds them clearly lower. A still lower one isn't ruled out.", "The remaining notes are on the crystal's structure and ground state.", "The gap in r²SCAN is typically 20 to 30% too narrow, by our tests."], "caution": "Some of these results are doubtful; see the notes after them.", "values": {"host_band_gap_eV": 3.59, "stable_charges": null, "transition_levels": [{"charges": "0/-1", "above_valence_band_eV": null, "below_conduction_band_eV": null}, {"charges": "-1/-2", "above_valence_band_eV": 1.08, "below_conduction_band_eV": 2.51}], "formation_energy_with_fermi_level_at_valence_band_top_eV": {"+3": 2.16, "0": null, "-1": 5.75, "-2": 6.84}, "formation_energy_with_fermi_level_in_mid_gap_eV": 3.24, "growth_for_these_energies": {"favours_the_defect": "most", "chemical_potentials_from_elements_at_0_K_eV": {"Mg": -0.97}, "in_equilibrium_with": ["N₂ gas at 1000 K and 1 bar", "solid SrTiN₂ from the Materials Project"]}, "opposite_growth": {"chemical_potentials_from_elements_at_0_K_eV": {"Mg": 0.0}, "in_equilibrium_with": ["elemental Mg"], "adds_to_formation_energy_eV": 0.97}, "unpaired_electrons": {"-1": 1, "-2": 0}, "capture_of_a_carrier": {"charge_before": -1, "captures": "electron", "zero_phonon_line_eV": 2.51, "relaxation_energy_eV": 0.36, "mean_phonon_energy_meV": 60, "huang_rhys_factor": 5.9, "classical_barrier_to_nonradiative_capture_eV": 3.23, "emission_peak_if_radiative_eV": 2.15, "emission_width_at_300_K_eV": 0.38}}, "structure": {"origin_choice": 2, "cell": {"a": 11.845, "c": 13.731}, "sites": [["Sr", "16f", 0.2446, 0.0042, 0.3155], ["Mg", "16f", 0.0158, 0.4021, 0.8177], ["Mg", "16f", 0.023, 0.4083, 0.5596], ["Mg", "16f", 0.0237, 0.4078, 0.0626], ["Ti", "16f", 0.0273, 0.4205, 0.31], ["N", "16f", 0.0631, 0.0862, 0.4276], ["N", "16f", 0.0657, 0.0787, 0.1943], ["N", "16f", 0.0758, 0.0759, 0.6864], ["N", "16f", 0.0848, 0.0837, 0.9422]], "relaxed_in": "r²SCAN", "starting_structure": "a guess, made by putting other elements into another crystal's structure, and relaxing or resizing it with learned potentials"}, "ground_state": {"method": "r²SCAN", "program": "our DFT code", "energy_above_hull_meV_per_atom": 0, "magnetic_order": "none"}, "notes_on_the_results": {"notes": ["Charges from +4 to −2 were calculated, in a supercell of 72 atoms whose images lie 10.8 Å apart. There, at one mean-value k-point, away from Γ, VASP relaxed 40 defect structures with PBEsol, and then, with r²SCAN, the best at each charge that the defect held. A relaxation stops, often at its first step in the second functional, once it is predicted to gain under 4 meV more in the first or 8 meV in the second, and that gain is counted. One that runs out of steps may have up to 50 meV left. The size correction (after Kumagai and Oba) uses a static permittivity of 15 to 22 by axis. Of three sites it is on the one that is lowest at a charge of −2, by 0.17 and 0.31 eV in PBEsol. Its other charges were started only there, and on another site its levels may differ.", "Aligned by the mean electrostatic potential, HSE06's valence-band top lies 0.51 eV below r²SCAN's, and its conduction-band bottom 0.03 eV above r²SCAN's, whose gap is 3.06 eV with the supercell's settings. Unless it is said below, a deep level stays put while those edges move, so its depth changes by that edge's shift.", "The level (0/−1) isn't given: a further hole may well be held like the one before it, but this method can't show how deeply. Whatever that state's energy, the charges +1 and −1 cross 0.79 eV above the valence-band top and 2.81 eV below the conduction-band bottom, so the acceptor level is at least that deep.", "At a charge of −2, its 4 nearest N (at first 2.04 to 2.17 Å away) move about 0.2 Å outwards. At a charge of −1, with one unpaired electron and 51% of the atoms' spin on two N, its 4 nearest N (at first 2.04 to 2.17 Å away) move about 0.15 Å outwards. At a charge of +3, with one unpaired electron and 75% of the atoms' spin on two N, one N atom nearby moves 2.3 Å, into the empty site, and then has 1 N at 1.22 Å.", "At a charge of −1 the defect can capture an electron from the conduction-band bottom, which frees 2.51 eV. The atoms then move, by 1.2 amu^½ Å in mass-weighted distance, and give 0.36 eV to phonons, so the emission peaks at 2.15 eV. Of that relaxation, 0.21 eV is the correction for the cell's size, mostly for the ions' polarisation beyond it. The motion and its forces are only those within the cell. By the forces that set off that motion, the phonons' mean energy is 60 meV, and so the Huang–Rhys factor is 5.9. That makes the band 0.35 eV wide at half its height in the cold, and 0.38 eV at 300 K. The two states' parabolas cross 3.2 eV up, which is the classical barrier to capture without light. Any error in HSE06's gap passes into these energies. Stiff modes rule the phonons' mean energy, so the Huang–Rhys factor is a lower bound. In our tests in GaN, this method's emission peaks were 0.15 to 0.9 eV too low.", "These further numbers aren't settled. By r²SCAN's own states, at +4, +3, +2, +1, 0, −1 and −2, (0/−1) lies 0.50 eV inside the valence band, and (+3/−1) lies 0.90 eV above the valence-band top. A carrier in a wide orbital is counted from its band edge there, and moves with it from r²SCAN to HSE06. The energy of so spread a hole depends on the cell. At its one k-point, the perfect crystal's highest filled level lies 0.14 eV below the valence-band top.", "With the Fermi level at the valence-band top, Ti on Mg's site and a distant vacancy of Ti together cost 2.9 eV less, so there this vacancy may turn into such a pair. Whether a charge more positive than 0 is stable isn't known, since that turns on an energy that this method can't give.", "These numbers aren't settled, and are only for information. The charges that came out stable are +3, −1 and −2. With the Fermi level at the valence-band top, the formation energy came out at 3.28 eV at a charge of +4, 3.13 eV at +2, 4.18 eV at +1 and 5.63 eV or less at 0. A bound isn't a run's energy, but that of the next charge with a weakly bound carrier added. Counted from the valence-band top, the runs put the level (+3/−1) at 0.90 eV.", "N₂ is taken as no richer than at 1000 K and 1 bar, and all else is at 0 K. With the Fermi level less than 0.18 eV below the conduction-band bottom its energy is below zero, so it would form until it had pushed the Fermi level back.", "Only the nearest neighbours are listed, so longer bonds may be left out. HSE06 often makes so wide a gap too narrow, by a few tenths of an eV or, in the widest, by over 2 eV, so levels may lie further from one edge or both than is given, and one just inside the true gap may be missed. The edges' error also passes into the formation energies of charged states, and of those with a shallow or localised carrier."], "on_the_method": {"known_error": "This sort of defect wasn't checked systematically, but donors' levels deeper than 0.1 eV were 0.4 eV from measured ones on average, and anion vacancies' 0.6 eV; formation energies were 0.5 eV off for Schottky and Frenkel pairs, nearly all in halides, and a like calculation of neutral oxygen vacancies was 0.8 eV off."}}, "run_times": {"this_property": ["Our DFT code, r²SCAN single point (72 atoms, 16 k-points): 14 s on 16 vCPUs (Intel Xeon).", "Our DFT code, HSE06 single point with band energies (72 atoms, 2×2×2 k-mesh, bands at 2 k-points): 4.5 min on 32 vCPUs (Intel Xeon).", "Our DFT code, r²SCAN single point with band energies (72 atoms, 3×3×3 k-mesh, bands at 4 k-points): 13 s on 16 vCPUs (AMD EPYC).", "Our DFT code, r²SCAN DFPT Γ-point phonons, permittivity and Born charges with their ground state (72 atoms, 16 k-points, further k-points of its own for the field's response): 10 min on 16 vCPUs (Intel Xeon).", "pydefect, finite-size charge corrections, 43 runs: 2 to 5 s each on 4 vCPUs (Intel Xeon), summing to 93 s.", "Its runs, timed or not, include those on the perfect crystal, and any on an element, but not those behind its hull of competing phases."]}}